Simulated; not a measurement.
{"formula": "FrTl3Br4", "space_group": "Cmmm", "property": "band gap", "method": {"name": "HSE06, without phonons or spin–orbit coupling, but for the values that name the coupling", "program": "dft", "known_error": "In our tests on ten halides of Tl or Pb, HSE06 without spin–orbit coupling missed the measured gap by 0.3 eV on average, either way."}, "notes": ["The change that spin–orbit coupling makes to the gap is from HSE06 made self-consistent with it.", "In our tests on five halides of Tl or Pb, HSE06's gap with the coupling was 0.4 to 1.0 eV narrower than the measured one.", "Coordinates of k are in the reciprocal axes of the conventional cell.", "The remaining notes are on the crystal's structure and ground state.", "Nearly all the compounds of Fr from which the hull is built are copies of like elements' compounds, so a missing competing phase is likelier than usual."], "values": {"band_gap_eV": 3.36, "gap_type": "indirect, but nearly direct", "valence_top_at": "zone-boundary point k = (0.5, 0.5, 0.5)", "conduction_bottom_at": "zone-boundary point k = (0, 1, 0.5)", "least_direct_gap_eV": 3.39, "least_direct_gap_at": "zone-boundary point k = (0, 1, 0.5)", "band_gap_with_spin_orbit_eV": 3.01, "least_direct_gap_with_spin_orbit_eV": 3.04}, "structure": {"cell": {"a": 9.648, "b": 13.595, "c": 4.791}, "sites": [["Fr", "2a", 0, 0, 0], ["Tl", "2b", 0.5, 0, 0], ["Tl", "4f", 0.25, 0.25, 0.5], ["Br", "4h", 0.2702, 0, 0.5], ["Br", "4i", 0, 0.2594, 0]], "relaxed_in": "r²SCAN+rVV10", "starting_structure": "a guess, made by putting other elements into another crystal's structure, with its cell estimated from like compounds, by learned potentials and a fit to DFT's volumes"}, "ground_state": {"method": "r²SCAN+rVV10", "program": "dft", "energy_above_hull_meV_per_atom": 59, "band_gap_eV": 2.84, "band_gap_with_spin_orbit_eV": 2.48, "magnetic_order": "none"}, "run_times": {"this_property": ["HSE06 single point with band energies, 2 runs (8 atoms): 6 s (12 k-points, bands at 1 k-point) and 15 s (45 k-points, bands at 6 k-points) on 16 vCPUs (Intel Xeon).", "HSE06+SOC single point with band energies (8 atoms, 12 k-points, bands at 1 k-point): 2.9 min on 32 vCPUs (Intel Xeon).", "Together these used 99 vCPU-minutes."]}}